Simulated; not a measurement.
{"material": "amorphous Ba₀.₈Ga₀.₂O₀.₉₄N₀.₁ on 4H-SiC", "family": "amorphous insulators on GaN and silicon carbide", "design": {"channel": "4H-SiC", "host": "Ba", "guest": "Ga", "share": 0.2, "nitrogen": 0.1}, "what": "one cell of amorphous Ba₀.₈Ga₀.₂O₀.₉₄N₀.₁", "formula": "Ba37Ga9N5O43", "method": "Quenched from the melt with the learned potential PET-MAD, which also gave the vibrations, and relaxed with its cell in r²SCAN (our DFT code). The gap with vibrations is from one snapshot, so its difference from the gap at rest is noisy. A gap is at Γ. It passes over one filled level for every 20 anions, and up to as many empty ones that are spread over fewer than ten atoms. The optical permittivity is from r²SCAN in VASP.", "check_against_measurements": {"summary": "Barriers for holes were compared with 18 photoemission values from three groups, mostly of simple oxides on GaN. A change of insulator within one group's values was 0.63 eV off, against 1.03 eV for predicting no change, but among the metal oxides alone it was hardly better than predicting no change. Barriers for electrons failed the same check (1.6 eV off, no better than no change), and oxynitrides, the interface's own dipole and the other properties are unchecked.", "properties": {"barrier for holes": {"bar": "missed, with an error in a change of 0.63 eV, where 0.5 was allowed and predicting no change gives 1.03", "least_change_taken_as_resolved": "0.65 eV"}}, "failed": {"barrier for electrons": "an error in a change of 1.63 eV, against a bar of 0.50 and 1.60 for predicting no change"}}, "known_limit": "Against 12 measured cases on GaN and SiC, ten of this method's conduction edges were within about 0.8 eV, as often high as low. MgO's was about 3 eV too low, and that of an oxide of Al and Ti 1.5 eV too high. So a change in the barrier for electrons between insulators was no better than predicting none.", "caveats": ["By our own rule, a cell is partly crystallised if its cations' strongest Bragg peak is over half a perfect crystal's. Glassy ones have 0.15 to 0.4 of it, and some lie between.", "The hybrid's gaps of these glasses can miss those of real films by about 2 eV either way. Silica's is 9.9 eV against a measured 8.9 (Afanas'ev and Stesmans, 2000), and MgO's barriers on GaN are 2.3 eV for holes and 0.1 for electrons, against a measured 1.2 and 2.8 (Supardan and colleagues, 2019)."], "quench_ps": 13.8, "partly_crystallised": false, "gap_ev": {"r2scan": 1.608, "hse06": 2.308, "dielectric_dependent_pbe0": 3.271, "dielectric_dependent_pbe0_with_vibrations": 3.219}, "cations": {"Ba": {"anions_around": 4.838, "median_bond_angstrom": 2.659}, "Ga": {"anions_around": 3.778, "median_bond_angstrom": 1.865}}, "largest_force_left_ev_angstrom": 0.048, "structure_from_learned_potential": {"lattice_angstrom": [[13.141, 0.0, 0.0], [0.0, 13.141, 0.0], [0.0, 0.0, 13.141]], "sites_fractional": [["Ba", 0.967, 0.5852, 0.1529], ["Ba", 0.569, 0.6372, 0.1439], ["Ba", 0.2605, 0.0639, 0.3693], ["Ba", 0.1547, 0.0306, 0.6463], ["Ga", 0.0694, 0.3064, 0.6341], ["Ba", 0.229, 0.8089, 0.4885], ["Ba", 0.9984, 0.1497, 0.4128], ["Ba", 0.9585, 0.5917, 0.596], ["O", 0.2273, 0.8204, 0.8312], ["Ba", 0.5538, 0.8817, 0.9709], ["O", 0.8204, 0.0916, 0.446], ["O", 0.6301, 0.5468, 0.3287], ["Ba", 0.4701, 0.632, 0.4237], ["Ba", 0.2593, 0.3544, 0.4703], ["N", 0.1723, 0.5993, 0.0914], ["O", 0.1013, 0.5425, 0.4609], ["O", 0.0752, 0.8216, 0.6389], ["Ba", 0.7193, 0.7209, 0.3665], ["O", 0.8551, 0.7054, 0.2433], ["Ga", 0.4154, 0.0928, 0.8491], ["Ba", 0.4347, 0.1298, 0.601], ["O", 0.5479, 0.7657, 0.8171], ["Ba", 0.9478, 0.887, 0.5005], ["O", 0.4305, 0.7512, 0.056], ["O", 0.1674, 0.1562, 0.0366], ["Ba", 0.212, 0.9903, 0.9192], ["Ba", 0.6695, 0.6366, 0.8779], ["O", 0.8306, 0.6844, 0.7249], ["Ba", 0.8489, 0.3088, 0.6158], ["Ba", 0.2004, 0.5105, 0.7048], ["O", 0.0712, 0.9544, 0.0784], ["Ba", 0.0523, 0.2958, 0.1478], ["O", 0.0282, 0.0223, 0.8081], ["Ba", 0.4123, 0.8459, 0.7023], ["O", 0.1051, 0.1346, 0.2514], ["O", 0.3737, 0.212, 0.4229], ["Ba", 0.6929, 0.0955, 0.8323], ["Ba", 0.9425, 0.8377, 0.7902], ["O", 0.7506, 0.0096, 0.0039], ["Ba", 0.4996, 0.3346, 0.3182], ["O", 0.1005, 0.985, 0.4599], ["O", 0.2426, 0.4623, 0.8942], ["O", 0.4045, 0.015, 0.967], ["Ga", 0.7561, 0.0153, 0.5588], ["O", 0.8787, 0.4573, 0.4771], ["O", 0.5333, 0.5442, 0.968], ["N", 0.008, 0.1745, 0.6232], ["O", 0.0634, 0.3223, 0.4781], ["O", 0.9467, 0.7205, 0.9815], ["O", 0.6821, 0.7379, 0.0304], ["Ba", 0.9396, 0.0703, 0.9841], ["Ba", 0.5398, 0.9176, 0.4394], ["O", 0.0857, 0.6533, 0.7806], ["O", 0.6919, 0.2638, 0.3519], ["Ba", 0.7047, 0.1746, 0.1179], ["O", 0.551, 0.7873, 0.2934], ["O", 0.2724, 0.6976, 0.6482], ["Ga", 0.1573, 0.5006, 0.9967], ["Ba", 0.7782, 0.4339, 0.3179], ["Ga", 0.0112, 0.4418, 0.4209], ["O", 0.3661, 0.4728, 0.3644], ["O", 0.2975, 0.0844, 0.7678], ["N", 0.844, 0.9848, 0.6697], ["Ba", 0.9466, 0.568, 0.8569], ["Ga", 0.1681, 0.7528, 0.7244], ["Ga", 0.9347, 0.0932, 0.7191], ["O", 0.9923, 0.4347, 0.2812], ["O", 0.7413, 0.8852, 0.4942], ["O", 0.3996, 0.2242, 0.8993], ["O", 0.5315, 0.7735, 0.5555], ["O", 0.5225, 0.2673, 0.1428], ["O", 0.8887, 0.2344, 0.0804], ["O", 0.3542, 0.9644, 0.527], ["Ba", 0.2156, 0.2653, 0.854], ["Ba", 0.2188, 0.5675, 0.293], ["O", 0.3083, 0.7228, 0.3436], ["Ga", 0.146, 0.0553, 0.1434], ["N", 0.6323, 0.0972, 0.5436], ["Ba", 0.3753, 0.8356, 0.2075], ["O", 0.6871, 0.2588, 0.9452], ["Ba", 0.3768, 0.6383, 0.9226], ["Ba", 0.6845, 0.8013, 0.6665], ["Ba", 0.3705, 0.155, 0.0939], ["Ba", 0.5254, 0.3529, 0.9688], ["N", 0.9956, 0.4184, 0.696], ["O", 0.2105, 0.3161, 0.6592], ["O", 0.2737, 0.0056, 0.183], ["O", 0.5153, 0.0383, 0.769], ["Ba", 0.8289, 0.8288, 0.0945], ["Ga", 0.6971, 0.1609, 0.438], ["O", 0.8634, 0.1846, 0.8024], ["Ba", 0.1256, 0.7678, 0.0062], ["Ba", 0.8606, 0.327, 0.9197], ["O", 0.0317, 0.4358, 0.9926]]}, "structure_after_r2scan": {"lattice_angstrom": [[13.007, 0.556, -0.053], [0.556, 12.96, -0.366], [-0.053, -0.366, 13.175]], "sites_fractional": [["Ba", 0.9798, 0.5967, 0.1572], ["Ba", 0.6051, 0.6237, 0.1277], ["Ba", 0.2477, 0.0467, 0.3565], ["Ba", 0.1416, 0.0561, 0.6338], ["Ga", 0.0595, 0.3167, 0.623], ["Ba", 0.2298, 0.811, 0.5078], ["Ba", 0.9812, 0.1623, 0.4085], ["Ba", 0.9494, 0.6102, 0.5974], ["O", 0.2316, 0.7769, 0.888], ["Ba", 0.5607, 0.8743, 0.9749], ["O", 0.824, 0.0587, 0.4283], ["O", 0.6537, 0.5412, 0.3066], ["Ba", 0.4911, 0.6211, 0.4197], ["Ba", 0.2579, 0.3499, 0.4748], ["N", 0.1906, 0.5907, 0.1179], ["O", 0.0992, 0.546, 0.4652], ["O", 0.1448, 0.8722, 0.7006], ["Ba", 0.737, 0.7071, 0.364], ["O", 0.8909, 0.7537, 0.2586], ["Ga", 0.4045, 0.0808, 0.8447], ["Ba", 0.4189, 0.1232, 0.6002], ["O", 0.5446, 0.7581, 0.8209], ["Ba", 0.9368, 0.8856, 0.3979], ["O", 0.4552, 0.7341, 0.0543], ["O", 0.1509, 0.1468, 0.0299], ["Ba", 0.1931, 0.9792, 0.8935], ["Ba", 0.6853, 0.6289, 0.8574], ["O", 0.832, 0.7005, 0.743], ["Ba", 0.8325, 0.3526, 0.6418], ["Ba", 0.2039, 0.5058, 0.7019], ["O", 0.0316, 0.9681, 0.0675], ["Ba", 0.0399, 0.3047, 0.1393], ["O", 0.0175, 0.0661, 0.8055], ["Ba", 0.4149, 0.8446, 0.7006], ["O", 0.0914, 0.137, 0.2455], ["O", 0.3624, 0.1914, 0.4169], ["Ba", 0.6804, 0.1039, 0.8214], ["Ba", 0.9553, 0.8648, 0.7779], ["O", 0.7568, 0.0109, 0.9856], ["Ba", 0.4932, 0.3011, 0.3294], ["O", 0.0994, 0.9738, 0.4478], ["O", 0.2637, 0.4695, 0.8948], ["O", 0.3923, 0.9935, 0.95], ["Ga", 0.7669, 0.0061, 0.5555], ["O", 0.8741, 0.4676, 0.4723], ["O", 0.6076, 0.4975, 0.9635], ["N", 0.9744, 0.2014, 0.6139], ["O", 0.068, 0.3247, 0.4705], ["O", 0.9823, 0.7183, 0.0044], ["O", 0.7111, 0.7268, 0.018], ["Ba", 0.9223, 0.112, 0.9741], ["Ba", 0.5391, 0.9103, 0.4437], ["O", 0.0793, 0.6685, 0.7455], ["O", 0.6951, 0.236, 0.3367], ["Ba", 0.6859, 0.1648, 0.1218], ["O", 0.5639, 0.7808, 0.2941], ["O", 0.2995, 0.6816, 0.6845], ["Ga", 0.1835, 0.5018, 0.0085], ["Ba", 0.7886, 0.3997, 0.3016], ["Ga", 0.0087, 0.4493, 0.4206], ["O", 0.3808, 0.4633, 0.3883], ["O", 0.2887, 0.0748, 0.7608], ["N", 0.8375, 0.0057, 0.6792], ["Ba", 0.971, 0.5794, 0.8639], ["Ga", 0.1897, 0.7487, 0.7556], ["Ga", 0.9134, 0.1262, 0.7166], ["O", 0.9941, 0.4414, 0.2809], ["O", 0.7614, 0.8663, 0.5008], ["O", 0.3813, 0.2126, 0.9066], ["O", 0.5454, 0.7681, 0.5589], ["O", 0.4946, 0.2418, 0.1489], ["O", 0.847, 0.2838, 0.1058], ["O", 0.3488, 0.9588, 0.522], ["Ba", 0.1913, 0.2696, 0.8555], ["Ba", 0.2281, 0.5645, 0.3122], ["O", 0.3197, 0.7217, 0.3561], ["Ga", 0.124, 0.0513, 0.1319], ["N", 0.6326, 0.0874, 0.5315], ["Ba", 0.3853, 0.8146, 0.2106], ["O", 0.6479, 0.2467, 0.9601], ["Ba", 0.3908, 0.6439, 0.9028], ["Ba", 0.6882, 0.8224, 0.677], ["Ba", 0.35, 0.1316, 0.0879], ["Ba", 0.4821, 0.3543, 0.9909], ["N", 0.0031, 0.4414, 0.6929], ["O", 0.2024, 0.2923, 0.6533], ["O", 0.2471, 0.9724, 0.1632], ["O", 0.5117, 0.0267, 0.7609], ["Ba", 0.8457, 0.8458, 0.0798], ["Ga", 0.6982, 0.1408, 0.4279], ["O", 0.8305, 0.2272, 0.7988], ["Ba", 0.1482, 0.7837, 0.0616], ["Ba", 0.7739, 0.3654, 0.9475], ["O", 0.0654, 0.4321, 0.9904]]}, "run_times": ["r²SCAN and HSE06 on the channel's crystal in our DFT code (8 atoms): 8 s on 16 vCPUs (Intel Xeon).", "melt, quench and vibrations of the glass with PET-MAD, 6 runs (94 atoms): 1,491 to 1,587 s each on 4 vCPUs (AMD EPYC).", "r²SCAN relaxation of the glass in our DFT code, 6 runs (94 atoms): 520 to 1,796 s each on 16 vCPUs (Intel Xeon).", "levels of the glass in our DFT code, once with HSE06 and twice with dielectric-dependent PBE0, 6 runs (94 atoms): 467 to 1,024 s each on 16 vCPUs (Intel Xeon).", "melt and quench of the insulator on the channel with PET-MAD, 10 runs (272 atoms): 1,124 to 1,626 s each on 16 vCPUs (AMD EPYC).", "r²SCAN relaxation of the stack in our DFT code, 10 runs (368 atoms): 373 to 960 s each on 16 vCPUs (Intel Xeon)."]}